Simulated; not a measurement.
{"conductor": "NiAl (CsCl type)", "space_group": "Pm-3m (221)", "shape": "a free-standing (110) film", "atoms_in_the_bare_cut's_repeat": "Al2Ni2", "nominal_thickness_nm_at_r²SCAN's_lattice": 0.4, "series": ["The (110) films of NiAl (CsCl type)"], "about": "The ballistic conductance counts the channels that are open along the current, with the atoms at rest. It's the most that this perfect periodic structure could pass, with ideal contacts, and isn't a resistivity: a real line conducts far less once it's longer than a mean free path, and roughness can scatter its surface's states most.", "method": "Plane-wave PAW DFT in VASP, in r²SCAN, PBEsol and RPBE, at 450 eV, with the datasets Al and Ni, about 15 Å of vacuum and no dipole correction. The structure is r²SCAN's, and in PBEsol and RPBE it's scaled evenly to that method's own bulk volume, without being relaxed again. The self-consistent run, which gives the work function, has a Gaussian smearing of 0.06 eV, and k-points that span 60 Å or more. In its fixed potential we took the bands and their slopes at 570 k-points in r²SCAN, on a mesh that is 2 times as fine near the Fermi level. Our own script then continued each level linearly across its cell of that mesh, found the chemical potential at 300 K, and averaged the number of open channels over the electrons' energies. The bulk's values are calculated likewise, along the same direction. The nominal thickness is that of a layer that holds the conductor's atoms at the bulk's mean volume for an atom. The excess energy is at 0 K, over as much of the bulk crystal as its atoms make. 1 fΩ m² is 10⁻¹⁵ Ω m², and one quantum is 77.5 µS.", "structure_found_by": "It's a flat cut through the crystal. It keeps r²SCAN's bulk lattice along its plane, in the shortest repeat. PBEsol relaxed all its atoms, both as cut and from a shaken start with no symmetry. The shaken one ended no lower, to within 4 meV, so r²SCAN then relaxed the other. Longer repeats and other packings weren't searched, so it needn't be the lowest form, and a real film might reconstruct or break up. r²SCAN's relaxation has 0.1 eV of smearing, and k-points that span 40 Å or more. With those it also tried a start with parallel moments and one with mixed signs. No moment of 0.1 μB stayed that lowers the cell by 3 meV, so the final runs start with no spin.", "tests": "Our sums gave free electrons' exact conductance within 1% in one, two and three dimensions, but they can miscount at a node or a small gap, usually upwards, unless the mesh there is very fine. Several metals' bulk conductances are within about 1% of those that a second code, our DFT code, gave by another method, and CoSi's and CuAl2's within 3%. A finer mesh moved most tested bulks' by at most about 1%. In seven films, of Cu, Ru, Mo, NiAl, MoP, CoSi and NbAs, a cutoff of 600 eV, 5 Å more vacuum, denser k-points or a finer mesh for the bands moved r²SCAN's conductance by at most 1.1%, its excess energy by 0.4% and its work function by 0.03 eV (0.7%). ", "lab_check": "The conductance hasn't been checked against measurements. The work functions missed our check, on 24 clean faces of ten elements, in films of 1.5 nm or more, against Derry, Kern and Worth's recommended values (as arXiv:1902.07811 quotes them). On average r²SCAN's were 0.28 eV (5.9%) off, PBEsol's 0.20 eV (4.2%) and RPBE's 0.41 eV (8.7%), mostly too low, where our mark was 5%. Their changes between faces were 38 to 43% off, against a mark of 35%, though about 89% had the right sign.", "results": {"r²SCAN": {"ballistic_conductance_along": {"[001]": {"in_quanta_of_2e2_over_h_per_nm_of_width": 6.86, "per_area_of_the_cross_section_per_fOhm_m2": 1.31, "the_bulk's_per_fOhm_m2": 0.988, "over_the_bulk's": 1.33, "quanta_with_the_chemical_potential_shifted_by_eV": {"-0.2": 6.84, "-0.1": 7.2, "+0.1": 6.31, "+0.2": 6.16}, "conductivity_over_the_bulk's_if_all_states_had_one_lifetime": 0.837}, "[1-10]": {"in_quanta_of_2e2_over_h_per_nm_of_width": 7.34, "per_area_of_the_cross_section_per_fOhm_m2": 1.4, "the_bulk's_per_fOhm_m2": 1.03, "over_the_bulk's": 1.37, "quanta_with_the_chemical_potential_shifted_by_eV": {"-0.2": 7.47, "-0.1": 7.71, "+0.1": 7.03, "+0.2": 6.47}, "conductivity_over_the_bulk's_if_all_states_had_one_lifetime": 1.39}}, "density_of_states_at_the_chemical_potential_per_eV_and_atom_of_the_conductor": 0.724, "the_bulk's_density_of_states": 0.391, "work_function_eV": 4.85, "excess_energy_eV_per_atom": 0.669, "excess_energy_per_nominal_surface_J_m2": 1.85}, "PBEsol": {"lengths_scaled_by": 1.0003, "ballistic_conductance_along": {"[001]": {"in_quanta_of_2e2_over_h_per_nm_of_width": 7.18, "per_area_of_the_cross_section_per_fOhm_m2": 1.37, "the_bulk's_per_fOhm_m2": 0.995, "over_the_bulk's": 1.38, "quanta_with_the_chemical_potential_shifted_by_eV": {"-0.2": 7.27, "-0.1": 7.93, "+0.1": 6.41, "+0.2": 6.18}, "conductivity_over_the_bulk's_if_all_states_had_one_lifetime": 0.883}, "[1-10]": {"in_quanta_of_2e2_over_h_per_nm_of_width": 7.32, "per_area_of_the_cross_section_per_fOhm_m2": 1.4, "the_bulk's_per_fOhm_m2": 1.03, "over_the_bulk's": 1.36, "quanta_with_the_chemical_potential_shifted_by_eV": {"-0.2": 7.37, "-0.1": 7.66, "+0.1": 7.04, "+0.2": 6.43}, "conductivity_over_the_bulk's_if_all_states_had_one_lifetime": 1.36}}, "density_of_states_at_the_chemical_potential_per_eV_and_atom_of_the_conductor": 0.749, "the_bulk's_density_of_states": 0.401, "work_function_eV": 4.85, "excess_energy_eV_per_atom": 0.678, "excess_energy_per_nominal_surface_J_m2": 1.87}, "RPBE": {"lengths_scaled_by": 1.0186, "ballistic_conductance_along": {"[001]": {"in_quanta_of_2e2_over_h_per_nm_of_width": 6.57, "per_area_of_the_cross_section_per_fOhm_m2": 1.23, "the_bulk's_per_fOhm_m2": 0.966, "over_the_bulk's": 1.28, "quanta_with_the_chemical_potential_shifted_by_eV": {"-0.2": 6.97, "-0.1": 7.52, "+0.1": 6.08, "+0.2": 5.97}, "conductivity_over_the_bulk's_if_all_states_had_one_lifetime": 0.819}, "[1-10]": {"in_quanta_of_2e2_over_h_per_nm_of_width": 7.11, "per_area_of_the_cross_section_per_fOhm_m2": 1.34, "the_bulk's_per_fOhm_m2": 0.997, "over_the_bulk's": 1.34, "quanta_with_the_chemical_potential_shifted_by_eV": {"-0.2": 7.14, "-0.1": 7.44, "+0.1": 6.96, "+0.2": 6.57}, "conductivity_over_the_bulk's_if_all_states_had_one_lifetime": 1.37}}, "density_of_states_at_the_chemical_potential_per_eV_and_atom_of_the_conductor": 0.741, "the_bulk's_density_of_states": 0.425, "work_function_eV": 4.64, "excess_energy_eV_per_atom": 0.558, "excess_energy_per_nominal_surface_J_m2": 1.49}}, "agreement_on_the_conductance_per_area": {"[001]": {"range_across_methods_as_percent_of_their_mean": 11, "it_is": "above the bulk's in every method"}, "[1-10]": {"range_across_methods_as_percent_of_their_mean": 5, "it_is": "above the bulk's in every method"}}, "inside_the_film": {"about": "In r²SCAN. The shares of the conductance along [001] weigh each state by its projections on the atoms' spheres, which favour d orbitals.", "layers": 2, "spacings_of_the_top_layers_in_the_bulk_and_here_A": [[2.023, 1.99]], "percent_of_the_conductance_by_layer_from_the_top": [["AlNi", 50.0], ["AlNi", 50.0]]}, "structure_in_r²SCAN": {"repeat_A": [[2.8616, 0.0, 0.0], [0.0, 4.0469, 0.0]], "currents'_directions": {"[001]": [1.0, 0.0, 0.0], "[1-10]": [0.0, 1.0, 0.0]}, "atoms_A": [["Al", 1.431, 0.0, 7.435], ["Ni", 0.0, 2.023, 7.575], ["Al", 1.431, 2.023, 9.565], ["Ni", 0.0, 0.0, 9.425]]}, "run_times": ["r²SCAN relaxation of a bulk crystal, in VASP, 2 runs (2 atoms): 11 to 27 s each on 16 vCPUs (AMD EPYC).", "r²SCAN bands of a bulk crystal, in VASP (2 atoms): 209 s on 16 vCPUs (AMD EPYC).", "PBEsol relaxation of a bulk crystal, in VASP, 2 runs (2 atoms): 7 to 8 s each on 16 vCPUs (AMD EPYC).", "PBEsol bands of a bulk crystal, in VASP (2 atoms): 84 s on 16 vCPUs (AMD EPYC).", "RPBE relaxation of a bulk crystal, in VASP, 2 runs (2 atoms): 8 to 10 s each on 16 vCPUs (AMD EPYC).", "RPBE bands of a bulk crystal, in VASP (2 atoms): 85 s on 16 vCPUs (AMD EPYC).", "PBEsol relaxation of a film, in VASP, 2 runs (4 atoms): 27 to 101 s each on 16 vCPUs (AMD EPYC, Intel Xeon).", "r²SCAN relaxation of a film, in VASP (4 atoms): 41 s on 16 vCPUs (AMD EPYC).", "r²SCAN single point of a film, in VASP, 2 runs (4 atoms): 100 to 131 s each on 16 vCPUs (AMD EPYC, Intel Xeon).", "r²SCAN bands of a film, in VASP (4 atoms): 469 s on 16 vCPUs (AMD EPYC).", "r²SCAN single point of a bulk crystal, in VASP (2 atoms): 75 s on 16 vCPUs (AMD EPYC).", "PBEsol bands of a film, in VASP (4 atoms): 237 s on 16 vCPUs (AMD EPYC).", "PBEsol single point of a bulk crystal, in VASP (2 atoms): 38 s on 16 vCPUs (AMD EPYC).", "RPBE bands of a film, in VASP (4 atoms): 286 s on 16 vCPUs (AMD EPYC).", "RPBE single point of a bulk crystal, in VASP (2 atoms): 42 s on 16 vCPUs (AMD EPYC)."]}